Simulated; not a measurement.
{"formula": "WSe2", "space_group": "P6_3/mmc", "property": "the paramagnet's gap, local moments and mass enhancement, from its d electrons' repulsion", "method": {"name": "DFT+DMFT, starting from the crystal as relaxed in r²SCAN+rVV10", "program": "w2dynamics 1.1.5; Quantum ESPRESSO 7.5; TRIQS 4.0.2", "settings": {"double_counting": "fixed", "kelvin": 600, "anion_u": true}, "run_in": "r²SCAN+DMFT at 600 K with a fixed double counting", "by_quantity": ["band gap: r²SCAN+DMFT at 600 K with a fixed double counting, paramagnetic"], "in_general": "Dynamical mean-field theory solves open d shells' density–density repulsion by quantum Monte Carlo, without magnetic order, spin–orbit coupling or correlations between atoms. It starts from DFT, with a fixed U lowering anions' p levels. U is from linear response (±0.5 eV), and J 70% of the atom's. Gaps are mostly within 1 eV of measurement (Fe₂O₃'s is nearly doubled), γ within about threefold. Some Mott insulators stay metallic. Its bands are r²SCAN's, or PBEsol's if that loop fails, lets a d count run away or loses a high spin. In our tests its gaps on r²SCAN's and PBEsol's bands differed by up to about 0.8 eV, either way. On r²SCAN's its γ was lower in 9 of 10 metals, typically by 15%, and so further below measurement in 8. On r²SCAN's bands over a third of the high-spin oxides of Mn, Fe and Co didn't settle, and so got no values. On PBEsol's, the fluoride MnF₂'s gap is 2 to 4 eV too narrow. Quantum ESPRESSO gives the bands and U. TRIQS gives the orbitals and lattice sums, and w2dynamics the Monte Carlo, which TRIQS repeats. Our own scripts run the loop, fit the self-energy, and derive gaps, masses and γ.", "caveats": ["A broad band may give none, though it holds many states. The gap is found from a self-energy that is continued from imaginary frequencies, so gaps that differ by under about 0.4 eV may differ only by noise.", "Hund's coupling, the double counting and the use of a U on anions were chosen here to suit measured gaps, masses and heat capacities, perhaps including this crystal's."]}, "values": {"paramagnet's_state_by_DMFT_(insulator_semimetal_bad_metal_damped_metal_or_Fermi_liquid)": "insulator", "paramagnet's_gap_by_DMFT_in_eV": 1.2, "magnetic_ions'_share_of_the_states_at_the_poorer_edge_of_the_gap_by_DMFT_taken_as_0_if_there_is_no_gap_or_a_wide_band_sets_it_in_%": 0, "mass_enhancement_by_DMFT": null, "electronic_heat_capacity_coefficient_γ_by_DMFT_per_formula_unit_in_mJ/(mol_K²)": null, "paramagnet's_largest_lasting_local_moment_along_one_axis_by_DMFT_in_μB": 0, "largest_instantaneous_local_moment_along_one_axis_by_DMFT_in_μB": 1.7}, "structure": {"cell": {"a": 3.3, "c": 13.149}, "sites": [["W", "2c", "1/3", "2/3", 0.25], ["Se", "4f", "1/3", "2/3", 0.6233]], "relaxed_in": "r²SCAN+rVV10", "starting_structure": "a measured one from the Crystallography Open Database"}, "notes_on_the_results": {"notes": ["DFT+DMFT of the paramagnet at 600 K, by w2dynamics and TRIQS on Quantum ESPRESSO's r²SCAN bands without spin (with a GGA's pseudopotentials). The p levels are lowered by a fixed U, from linear response in other compounds: 3 eV on Se. The d shells have U from linear response in PBEsol and J at 70% of the free atom's: 3.0 and 0.49 eV for W. Spin–orbit coupling is left out, though in W it can decide the state. The double counting is fixed at the bands' own d counts, which holds the shells near those, in place of the density's feedback.", "The paramagnet is an insulator, with a gap of 1.2 eV, where the bands have a gap of 1.2 eV. In their nearest 0.5 eV, the main bodies of states are 73% W d on the filled side and 68% W d on the empty one. They begin 0.4 eV further apart than the gap's edges, so the few states that set it may be of another kind.", "W's d shell holds 4.68 electrons with its share of the bonds (4.69 in the bands), and that number fluctuates by ±1.16. Electrons in each orbital, lowest level first (x lies along a, and z at right angles to a and b): dz² 1.12; dx²−y² and dxy 0.98 × 2; dxz and dyz 0.80 × 2.", "W's moment is 1.70 μB at any instant, as a root mean square along one axis, and 0.00 μB of that lasts rather than being screened. Its d states peak at about −3.2, −1.6 and +1.7 eV from the middle of the gap. Peaks that lie over 1 eV away are rough, and may merge. A broad band may give none, though it holds many states. The gap is found from a self-energy that is continued from imaginary frequencies, so gaps that differ by under about 0.4 eV may differ only by noise."], "on_the_method": {"caveats": ["In their nearest 0.5 eV, the main bodies of states are 73% W d on the filled side and 68% W d on the empty one. They begin 0.4 eV further apart than the gap's edges, so the few states that set it may be of another kind."]}}, "run_times": {"this_calculation": ["Quantum ESPRESSO, DFPT@PBEsol linear-response Hubbard U with its ground state (6 atoms, 1 perturbed atom, coarse k- and q-meshes): 58 s on 16 vCPUs (Intel Xeon)."]}}